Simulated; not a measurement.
{"formula": "Re2SCl12", "space_group": "P2_1/m", "property": "electric field gradients and quadrupole couplings", "method": {"name": "r²SCAN+rVV10", "program": "dft", "known_error": "In our tests on 74 crystals, none a known magnet or with a U, 83 quadrupole couplings lay typically 10% from the measured ones, but small ones can be far off, and in four salts with nearly degenerate d orbitals Fe's Mössbauer splittings were mostly 1.6 to 3 times too large."}, "notes": ["The gradients are for atoms at rest. Vzz is the tensor's principal value of largest size. A coupling is the size of eQVzz/h, for the isotope's tabulated quadrupole moment Q (Stone, IAEA, INDC(NDS)-0833, 2021). A site's number counts its element's sites in the structure's order. The gradients are calculated with harder PAW data than usual, which can change the gradients at elements other than Re by about a tenth.", "Spin–orbit coupling is left out, which can move the gradients at and beside Re. In our tests it moved some heavy elements' by next to nothing, and Bi's in Bi₂Se₃ by over half.", "The gradients are those of the magnetic state, whose order, uneven filling of the orbitals or slight distortion can give a site a gradient or an asymmetry that the structure's symmetry forbids. Where it makes a site's atoms differ, the largest is given. An NQR line leaves out the hyperfine field of that order, which would split it.", "The remaining notes are on the crystal's structure and ground state.", "Without a U, the gap in r²SCAN+rVV10 of a compound with moments on an open d shell can be several times too narrow.", "With spin–orbit coupling a gap in r²SCAN+rVV10 is usually too narrow, so it needn't be nearer the real one than the gap without.", "The magnetic orders were compared without spin–orbit coupling, which is strong on Re, and can change which is lowest.", "r²SCAN+rVV10 can choose the wrong magnetic order, or give one to a crystal that really has none."], "structure": {"cell": {"a": 8.249, "b": 10.529, "c": 8.582, "beta": 92.67}, "sites": [["Re", "2e", 0.1343, 0.25, 0.3856], ["Re", "2e", 0.3621, 0.25, 0.6214], ["S", "2e", 0.6773, 0.25, 0.9362], ["Cl", "2e", 0.306, 0.25, 0.8854], ["Cl", "2e", 0.427, 0.25, 0.3521], ["Cl", "2e", 0.8626, 0.25, 0.4255], ["Cl", "2e", 0.9075, 0.25, 0.8718], ["Cl", "4f", 0.1104, 0.0937, 0.2007], ["Cl", "4f", 0.1638, 0.0845, 0.5841], ["Cl", "4f", 0.3262, 0.6002, 0.9172], ["Cl", "4f", 0.4438, 0.5935, 0.3319]], "relaxed_in": "r²SCAN+rVV10", "starting_structure": "a calculated one from the Materials Project"}, "values": {"sites": {"Re1": {"Vzz_1e21_V_per_m2": 1.21, "asymmetry": 0.46, "Vzz_axis": "at 57° to its shortest bond (to Cl)", "isotope": "187Re", "quadrupole_coupling_size_MHz": 56.6, "highest_NQR_line_MHz": 16.4}, "Re2": {"Vzz_1e21_V_per_m2": -3.22, "asymmetry": 0.42, "Vzz_axis": "at 50° to its shortest bond (to Cl)", "isotope": "187Re", "quadrupole_coupling_size_MHz": 151, "highest_NQR_line_MHz": 43.9}, "S": {"Vzz_1e21_V_per_m2": -14.5, "asymmetry": 0.03, "isotope": "33S", "quadrupole_coupling_size_MHz": 24.3, "highest_NQR_line_MHz": 12.1}, "Cl1": {"Vzz_1e21_V_per_m2": 15.4, "asymmetry": 0.32, "isotope": "35Cl", "quadrupole_coupling_size_MHz": 30.4, "highest_NQR_line_MHz": 15.5}, "Cl2": {"Vzz_1e21_V_per_m2": -15.4, "asymmetry": 0.54, "isotope": "35Cl", "quadrupole_coupling_size_MHz": 30.5, "highest_NQR_line_MHz": 16.0}, "Cl3": {"Vzz_1e21_V_per_m2": 17.5, "asymmetry": 0.03, "isotope": "35Cl", "quadrupole_coupling_size_MHz": 34.6, "highest_NQR_line_MHz": 17.3}, "Cl4": {"Vzz_1e21_V_per_m2": 39.8, "asymmetry": 0.04, "isotope": "35Cl", "quadrupole_coupling_size_MHz": 78.6, "highest_NQR_line_MHz": 39.3}, "Cl5": {"Vzz_1e21_V_per_m2": 17.6, "asymmetry": 0.04, "isotope": "35Cl", "quadrupole_coupling_size_MHz": 34.8, "highest_NQR_line_MHz": 17.4}, "Cl6": {"Vzz_1e21_V_per_m2": -15.4, "asymmetry": 0.54, "isotope": "35Cl", "quadrupole_coupling_size_MHz": 30.4, "highest_NQR_line_MHz": 15.9}, "Cl7": {"Vzz_1e21_V_per_m2": 38.7, "asymmetry": 0.04, "isotope": "35Cl", "quadrupole_coupling_size_MHz": 76.4, "highest_NQR_line_MHz": 38.2}, "Cl8": {"Vzz_1e21_V_per_m2": 15.4, "asymmetry": 0.31, "isotope": "35Cl", "quadrupole_coupling_size_MHz": 30.4, "highest_NQR_line_MHz": 15.4}}}, "ground_state": {"method": "r²SCAN+rVV10", "program": "dft", "energy_above_hull_meV_per_atom": 7, "magnetic_order": "antiferromagnetic"}, "notes_on_the_results": {"notes": ["By Löwdin's projections, Re1's d orbitals hold 5.37 electrons, and dxy + dx²−y² − (dxz + dyz)/2 − dz² is +0.01, with z along the axis of Vzz; Re2's d orbitals hold 5.38 electrons, and dxy + dx²−y² − (dxz + dyz)/2 − dz² is −0.06, with z along the axis of Vzz. These counts move charge from anions to cations, so they compare only between sites with like neighbours, and to about 0.03 electron. A positive imbalance makes Vzz more positive, but uneven p orbitals, which aren't counted, often outweigh it."]}, "run_times": {"this_property": ["r²SCAN+rVV10 single point with electric field gradients (30 atoms, 60 k-points, spin-polarised, 800 eV cutoff): 8.0 min on 16 vCPUs (AMD EPYC).", "r²SCAN+rVV10 single point (30 atoms, 60 k-points, spin-polarised): 2.2 min on 16 vCPUs (AMD EPYC).", "Together these used 2.7 vCPU-hours."]}}